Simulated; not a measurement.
{"formula": "Ba3Zn2As4", "space_group": "C2/m", "property": "plasma frequency and Fermi velocity", "method": {"name": "r²SCAN+rVV10", "program": "The DFT code and BoltzTraP2 26.3.1", "known_error": "In our tests on 28 metals, its plasma frequencies missed the measured ones by 13% in the median and were mostly too high, most of all in the magnets Fe and FeSn, at 1.7 and 2.6 times the measured."}, "caution": "Some of these results are doubtful; see the notes after them.", "structure": {"cell": {"a": 16.849, "b": 4.464, "c": 7.203, "beta": 113.34}, "sites": [["Ba", "2a", 0, 0, 0], ["Ba", "4i", 0.1444, 0, 0.5829], ["Zn", "4i", 0.3295, 0, 0.0394], ["As", "4i", 0.2063, 0, 0.1628], ["As", "4i", 0.4886, 0, 0.3198]], "relaxed_in": "r²SCAN+rVV10", "starting_structure": "a measured one from the Crystallography Open Database"}, "values": {"plasma_frequency_eV": null, "rms_fermi_velocity_1e5_m_per_s": null, "resistivity_times_mean_free_path_1e-16_ohm_m2": null}, "ground_state": {"method": "r²SCAN+rVV10", "program": "dft", "energy_above_hull_meV_per_atom": 3, "magnetic_order": "none"}, "notes_on_the_results": {"notes": ["BoltzTraP2 interpolated the bands from 1690 irreducible k-points. The sums over the Fermi surface are at 300 K, without spin–orbit coupling. The plasma frequency is Drude's, unscreened. All electrons are taken to have one mean free path λ, which isn't calculated. Correlations that make electrons heavier are left out. The figures below failed a check, so they are only a guide, and aren't given as values.", "The plasma frequency is 1.06 eV at 2° from c, 1.04 along b and 0.22 at 2° from the normal to the bc plane, with a root mean square of 0.87. The root-mean-square velocity is 2.83 × 10⁵ m/s.", "The resistivity times λ is 142 × 10⁻¹⁶ Ω m² along c, 142 along b and 2100 normal to the bc plane, with a harmonic mean of 206. A product of over 999 isn't given as a value, since it is only rough, and the k-mesh's noise can make it far too low.", "These figures aren't settled: between the two densest k-meshes that were used, the lowest, the middle and the highest plasma frequency differ by 0.05, 0.25 and 0.10 eV, and their root mean square by 15%.", "These figures fail our check of the slopes at some points, where the interpolated ones are about 15% too shallow.", "The remaining notes are on the crystal's structure and ground state.", "The ground state's bands, in r²SCAN+rVV10, touch or overlap only slightly, and that functional can close a real gap."]}, "run_times": {"this_property": ["r²SCAN+rVV10 single point with band energies, 7 runs (9 atoms, 96 k-points): from 12 s (bands at 320 k-points) to 2.5 min (bands at 1,690 k-points) on 16 vCPUs, summing to 5.0 min.", "BoltzTraP2, band interpolation and Boltzmann transport, 4 runs (9 atoms, 2 bands): from 2 s (112 irreducible k-points) to 17 s (1,690 irreducible k-points) on 4 vCPUs (AMD EPYC), summing to 25 s.", "Together these used 82 vCPU-minutes."]}}